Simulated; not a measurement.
{"formula": "Cd4MnTe4Se", "space_group": "I-4", "property": "magnetic ordering temperature, exchange couplings and magnons", "method": {"name": "r²SCAN+rVV10 fit to collinear orders' energies, with a classical Monte Carlo", "program": "The DFT code and UppASD 6.0.2", "known_error": "On insulators in our tests, it came within a quarter of the measured ordering temperature for 8 of 17, and was mostly too high."}, "notes": ["The couplings are from the energies of collinear orders, with the relaxed crystal held. 10 runs were made, in cells of up to 40 atoms. The k-meshes have 8 to 18 points.", "The Curie–Weiss temperature is much rougher than an ordering temperature, and can have the wrong sign where couplings compete.", "With the same couplings, quantum spins S would have mean-field and Curie–Weiss temperatures (S + 1)/S times as large as these classical ones.", "For Cr, Mn, Fe and Ni, r²SCAN's couplings are about 1.2 to 2.2 times too strong (judging by Alaei et al., arXiv:2504.15764). Classical spins order too low, which partly hides that in the temperature.", "The values leave out spin–orbit coupling.", "The remaining notes are on the crystal's structure and ground state.", "Without a U, the gap in r²SCAN+rVV10 of a compound with moments on an open d shell can be several times too narrow.", "With spin–orbit coupling a gap in r²SCAN+rVV10 is usually too narrow, so it needn't be nearer the real one than the gap without.", "r²SCAN+rVV10 can choose the wrong magnetic order, or give one to a crystal that really has none."], "caution": "Some of these results are doubtful; see the notes after them.", "values": {"neel_temperature_K": null}, "structure": {"cell": {"a": 10.093, "c": 6.394}, "sites": [["Cd", "8g", 0.096, 0.3057, 0.4856], ["Mn", "2a", 0, 0, 0], ["Te", "8g", 0.0968, 0.8014, 0.758], ["Se", "2c", 0, 0.5, 0.25]], "relaxed_in": "r²SCAN+rVV10", "starting_structure": "a calculated one, made by putting other elements into a structure from the Materials Project or the Crystallography Open Database and relaxing it with the learned potential PET-OMat"}, "ground_state": {"method": "r²SCAN+rVV10", "program": "dft", "energy_above_hull_meV_per_atom": 41, "magnetic_order": "antiferromagnetic"}, "notes_on_the_results": {"notes": ["The fit is too poor for any of the figures below to be given as a value. Such a misfit comes from couplings of more than two spins, from orbitals that are filled differently in different orders, or from longer couplings than could be fitted.", "They are fitted to E = −Σ J e·e over pairs of unit vectors, so a positive J favours parallel spins. There are 2 couplings, out to 7.8 Å, which take in those of longer bonds. Of the couplings, 1 is too small to tell from none, and taken as none. The fit misses the energies by 0.46 meV per spin, where those energies span 6.5 meV per spin. The spins are Mn 5.0 μB, by the orders' net moments.", "The chief couplings in meV, each with the first atom's number of such neighbours and how their spins lie: Mn–Mn −0.80 (8 at 7.82 Å, opposed).", "All of one atom's couplings add up to: Mn +6.40 meV. In such a sum each counts as positive where it favours this order. In the model, parallel spins lie 6.4 meV per spin above this order, with the structure held.", "In the model this order is stable against every small turn, so no spiral, canting or other order lies lower.", "In a classical Monte Carlo (UppASD) it orders at 19 K, against 25 K in mean field. The Curie–Weiss temperature is −25 K for these classical spins.", "Magnons, by UppASD's linear spin-wave theory without anisotropy: their band is 2.6 meV wide, and long waves travel at 2.0 km/s in the fastest direction and 1.2 in the slowest.", "The remaining notes are on the crystal's structure and ground state.", "The ground state's band edges weren't searched for again with spin–orbit coupling, so its gap with that may be too wide."]}, "run_times": {"this_property": ["r²SCAN+rVV10 single point, 2 runs (20 atoms, 16 k-points, spin-polarised): 46 to 54 s each on 4 vCPUs (Intel Xeon).", "r²SCAN+rVV10 single point, 8 runs (spin-polarised): from 13 s (20 atoms, 16 k-points) to 53 s (40 atoms, 10 k-points) on 16 vCPUs, summing to 4.9 min.", "UppASD, classical Heisenberg Monte Carlo temperature scan with the model's ground state and spin waves (2 spins and 8 couplings per cell, supercells of some thousands of spins): 21 s on 16 vCPUs (AMD EPYC).", "Together these used 90 vCPU-minutes."]}}